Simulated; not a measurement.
{"property": "capture of carriers at a defect's level", "host": "Hf₀.₅Zr₀.₅O₂ in hafnia's polar orthorhombic form, with Hf and Zr in alternate (001) planes", "formula": "HfZrO4", "space_group": "Pc", "defect": "Mg on a site of Hf next to a vacancy of O", "symbol": "Mg_Hf–v_O", "level": "(-1/-2)", "lies_on": "site 3 of O's 4 kinds (2 Hf and 2 Zr at a mean 2.19 Å in the crystal)", "method": "Every value is calculated by DFT, and not measured, in our plane-wave PAW DFT code. Each is under its method's name: the screened hybrid HSE06; DD-r²SCAN, which is r²SCAN with a share of 1/ε∞ = 0.205 of unscreened exact exchange; the middle-range hybrid HISS; or plain r²SCAN, whose gap is too narrow. The cell has 144 sites, on r²SCAN's lattice, with one mean-value k-point and smooth cutoffs centred on 510 eV (HSE06 and HISS) and 540 eV (DD-r²SCAN and r²SCAN). Each charge's start came from a search of many sites, shapes and spins in r²SCAN and HSE06, on an earlier build. HSE06 relaxed those starts. To find two states that a downhill path joins, one charge's structure is then given the other charge and relaxed. Each method relaxed both states at those spins, and followed each along the line through the minima, with closed shells kept unpolarised. Lower electronic states were searched for at both minima's structures, and not at the other points. The points take a looser SCF tolerance than the default, which moved a test's energy by under 0.2 meV. Where the carrier leaves its orbital on the defect, the difference of the two curves is extended as a straight line. Levels have Kumagai and Oba's correction (Phys. Rev. B 89, 195205), and count from that method's own band edges. The ions beyond the cell are added, as a second vibration that a point charge displaces, to the relaxation energies, Huang–Rhys factors, light, barriers and cross-sections. Cross-sections follow Alkauskas, Yan and Van de Walle (Phys. Rev. B 90, 075202), on each method's anharmonic curves. All take HSE06's electron–phonon coupling with the bands within 26 meV of the edge, uncorrected for the cell's charge, and a point charge's Sommerfeld factor at HSE06's harmonic mean mass. That analysis is by our own code. There is no spin–orbit coupling, dispersion term, vibrational entropy or narrowing of the gap by vibrations.", "lab_check": {"result": "This kind missed most of the marks that were set before it was compared with measurements. Only its levels passed. The figures are HSE06's, mostly for Si, Ge and GaN, and no gate oxide or silicon nitride was checked.", "levels": "Passed in HSE06 and DD-r²SCAN, and missed in the other two. 55 of 57 were found, and missed by 0.13 eV on average (10% of the gap), and by up to 0.67. DD-r²SCAN's missed by 0.13, HISS's by 0.18 and r²SCAN's by 0.28. Differences within a host missed by 0.14 eV, which is 90% of their mean size, though those over 0.2 eV had the right sign in 93% of pairs. The only three in oxides (Ga₂O₃ and ZnO) were all about 0.4 eV too shallow (34 to 71% of their depth). HSE06's gaps of GaN and AlN are 8% too narrow, and the other hybrids' 5 to 16% too wide. Oxides' gaps may be further off.", "relaxation_energies": "Missed. 20 were too large by 0.17 eV on average (53% of the measured mean), as an offset and not a factor, and the other hybrids' were larger still. In GaN about 0.07 eV of that comes from how the measured ones are defined. Changes within a host were good to 28%, and those over 0.1 eV had the right sign in 96% of pairs. Ten phonon energies were 37% too low, largely as they leave out the ions beyond the cell.", "light": "Missed. All 16 energies were too low, by 0.45 eV on average (17%; DD-r²SCAN's missed by 12% and HISS's by 11%) and by up to 1.3 in ZnO, though changes over 0.2 eV within a host all had the right sign. Ten widths in GaN were within 11% on average, but their order was unreliable.", "cross_sections": "Missed badly. 30 of 44 got a value. The 16 that release under three times their relaxation energy were off by a median factor of 10, and by up to 10⁵. The other 14 were off by a median factor of about 6,000, and by up to 10¹⁰ or more, nearly all too low, as were all 7 at attractive centres.", "barriers": "Missed. The cross-sections' own had a value for only 11, which missed by 0.02 eV on average, or as much as their size. Of the 16 classical barriers on the curves, 8 were under 0.1 eV, and the rest were 0.12 to 2.3 eV. So a high barrier or a small cross-section here doesn't show that the real capture is slow."}, "known_error": "A random sample, of 69 levels of 25 defects, was repeated in HSE06 in a cell about twice as large, at one k-point. In gaps over 2 eV the levels moved by 0.3% of the gap on average, the relaxation energies by 1.5% of their mean and the barriers by 5% of theirs. In narrower gaps those were 1.3%, 7% and 27%, the last mostly in a few cases. Cross-sections typically moved under twofold, but at worst by over 10⁵ (in Ge). By the later, fuller set of those repeats, about one in nine distances between the minima, and one in seven Huang–Rhys factors, moved by 10% or more. Searching 26 crossings in all coordinates changed their barriers by about 20% of their mean, and lowered 5 by over 0.1 eV. In a small cell, VASP's HSE06 repeated 172 sums of the two relaxation energies to 0.3% of their mean in the wider gaps, and to 0.5% in the narrower. In one more it ended in another electronic state, and was 55% higher. A barrier that rests on an extended curve is rough. Searching 61 defects again, with three times the random moves, found a lower state at 7 of their 183 stable charges (4%).", "definitions": "Q is the mass-weighted distance along the straight line from the higher charge's minimum (x = 0) to the lower's (x = 1). A charge's relaxation energy is its energy at the other's structure above its own minimum. Its phonon energy is from the cell's curvature along Q about that minimum, and its Huang–Rhys factor counts the phonons in its relaxation. A barrier on the curves is the least classical energy at which the two states meet, with the carrier at its band's edge. Tunnelling or a crossing off the line can make a real activation energy far lower, and a repulsive centre's field adds to it. Marcus's is (released − λ)²/4λ, for the mean relaxation energy λ, where the two are within twofold. A capture is inverted if it releases more than the final charge's relaxation energy. Light's energies are vertical ones, between the level and that band's edge. They're given where they lie in the gap and both charges keep the carrier on the defect, and don't show that it glows. A width is at half height, for a Gaussian. It takes one vibration along the line for all those in the cell, and so is narrower than they would give wherever soft and stiff ones both take part. A cross-section is for direct capture by many phonons alone, into one final structure, and is the coefficient over √(3kT/m), with the density-of-states mass. It leaves out capture through excited or hydrogen-like states, other vibrations, Auger capture and light, so a real one can be far larger. The carrier is taken to be in its band, though many oxides trap holes by themselves. A host's atom between the sites, with an empty site beside it, has sometimes just swung aside by about 1 Å, with its bonds whole. A small v is a vacancy.", "notes_with_values_in_HSE06_unless_they_name_another_method": ["In this host HSE06 traps a hole with no defect, about 0.35 eV from its band's edge. So a defect binds one only by as much as its level is deeper than that.", "Some of these results are doubtful; see the notes after them."], "band_gap_eV": {"HSE06": 5.62, "DD-r²SCAN": 6.33, "HISS": 6.49, "r²SCAN": 4.47}, "level_above_valence_band_eV": {"HSE06": 4.34, "DD-r²SCAN": 4.76, "HISS": 5.01, "r²SCAN": 3.57}, "distance_between_the_minima_u½Å": {"HSE06": 2.42, "DD-r²SCAN": 2.39, "HISS": 2.43, "r²SCAN": 2.31}, "longest_move_of_an_atom_Å": {"HSE06": 0.11, "DD-r²SCAN": 0.11, "HISS": 0.11, "r²SCAN": 0.11}, "part_of_each_relaxation_energy_from_ions_beyond_the_cell_eV": 0.29, "states": [{"charge": -1, "net_spin_μB": 1, "structure_in_HSE06": "One Mg lies on a 7-fold site of Hf, with 6 O at 2.06 to 2.21 Å. A 4-fold site of O is empty, 2.46 Å from the Mg.", "relaxation_energy_eV": {"HSE06": 0.94, "DD-r²SCAN": 0.95, "HISS": 1.01, "r²SCAN": 0.86}, "phonon_energy_meV": {"HSE06": 30, "DD-r²SCAN": 31, "HISS": 32, "r²SCAN": 30}, "Huang_Rhys_factor": {"HSE06": 25.0, "DD-r²SCAN": 25.0, "HISS": 26.0, "r²SCAN": 23.0}}, {"charge": -2, "net_spin_μB": 0, "structure_in_HSE06": "One Mg lies on a 7-fold site of Hf, with 6 O at 2.06 to 2.24 Å. A 4-fold site of O is empty, 2.43 Å from the Mg.", "relaxation_energy_eV": {"HSE06": 0.89, "DD-r²SCAN": 0.91, "HISS": 0.96, "r²SCAN": 0.79}, "phonon_energy_meV": {"HSE06": 30, "DD-r²SCAN": 31, "HISS": 32, "r²SCAN": 29}, "Huang_Rhys_factor": {"HSE06": 23.0, "DD-r²SCAN": 24.0, "HISS": 25.0, "r²SCAN": 21.0}}], "electron_capture": {"reaction": "Mg_Hf–v_O(-1) + e⁻ → Mg_Hf–v_O(-2)", "centre": "repulsive", "energy_released_eV": {"HSE06": 1.28, "DD-r²SCAN": 1.57, "HISS": 1.48, "r²SCAN": 0.9}, "barrier_on_the_curves_eV": {"HSE06": 0.05, "HISS": 0.08, "r²SCAN": 0.0}, "Marcus's_barrier_eV": {"HSE06": 0.04, "DD-r²SCAN": 0.11, "HISS": 0.06, "r²SCAN": 0.0}, "emitted_light_eV": {"HSE06": 0.39, "DD-r²SCAN": 0.66, "HISS": 0.52, "r²SCAN": 0.1}, "its_width_at_0_K_eV": {"DD-r²SCAN": 0.47}, "absorbed_light_that_frees_the_carrier_eV": {"HSE06": 2.22, "DD-r²SCAN": 2.52, "HISS": 2.49, "r²SCAN": 1.75}, "doubts_on_the_cross_section": "With the coupling at Mg_Hf–v_O(-1) instead, HSE06 gives 7.3e-19 cm².", "direct_multiphonon_cross_section_at_300_K_cm²": {"HSE06": 2.5e-17, "DD-r²SCAN": 3e-18, "HISS": 1.2e-17, "r²SCAN": 6.9e-17}, "its_range_among_the_hybrids_in_decades": 0.9, "in_HSE06": {"coupling_eV_per_u½Å": 0.017, "coupling_taken_at": "Mg_Hf–v_O(-2)", "Sommerfeld_factor_at_300_K": 0.015, "coefficient_at_300_K_cm³_per_s": 2.1e-10, "cross_section_cm²": {"150 K": 5.5e-18, "450 K": 5.1e-17}, "its_activation_energy_near_300_K_eV": 0.05}}, "hole_capture": {"reaction": "Mg_Hf–v_O(-2) + h⁺ → Mg_Hf–v_O(-1)", "centre": "attractive", "energy_released_eV": {"HSE06": 4.34, "DD-r²SCAN": 4.76, "HISS": 5.01, "r²SCAN": 3.57}, "barrier_on_the_curves_eV": {"HSE06": "over 2.5", "DD-r²SCAN": "over 2.5", "HISS": "over 2.5"}, "Marcus's_barrier_eV": {"HSE06": "over 2.5", "DD-r²SCAN": "over 2.5", "HISS": "over 2.5", "r²SCAN": 2.29}, "emitted_light_eV": {"HSE06": 3.4, "DD-r²SCAN": 3.81, "HISS": 4.0, "r²SCAN": 2.72}, "its_width_at_0_K_eV": {"HSE06": 0.49, "DD-r²SCAN": 0.5, "HISS": 0.51, "r²SCAN": 0.48}, "absorbed_light_that_frees_the_carrier_eV": {"HSE06": 5.23, "DD-r²SCAN": 5.67, "HISS": 5.98, "r²SCAN": 4.37}, "doubts_on_the_cross_section": "In HSE06 the capture releases over three times its relaxation energy, where one vibration gives far too little, and other routes usually take over. The coupling along the line is very weak, as it is where symmetry forbids it, so other vibrations, or a band just past the edge, may carry the capture. An attractive centre often captures much faster through its hydrogen-like states.", "direct_multiphonon_cross_section_at_300_K_cm²": {"HSE06": "under 1e-24", "DD-r²SCAN": "under 1e-24", "HISS": "under 1e-24", "r²SCAN": "under 1e-24"}, "in_HSE06": {"coupling_eV_per_u½Å": 0.0026, "coupling_taken_at": "Mg_Hf–v_O(-1)", "Sommerfeld_factor_at_300_K": 18.0}}, "agreement_between_methods": {"the_level_lies": {"in the gap's upper half": "HSE06, DD-r²SCAN, HISS and r²SCAN"}, "the_lower_barrier_on_the_curves_is": {"the electron's": "HSE06, DD-r²SCAN, HISS and r²SCAN"}, "the_electron's_capture_is": {"inverted": "HSE06, DD-r²SCAN, HISS and r²SCAN"}, "the_hole's_capture_is": {"inverted": "HSE06, DD-r²SCAN, HISS and r²SCAN"}, "range_of_λ_among_the_hybrids_as_percent_of_its_mean": 8}, "atoms_in_HSE06": {"orbital_that_takes_the_carrier": "By Löwdin's projections at x = 0.5 and one k-point, which can make like atoms differ, it has 29% on Hf1 (mostly d), 28% on Zr1 (mostly d) and 23% on Zr2 (mostly d), and 4% on the half of the atoms that is furthest from the defect.", "bonds_and_near_distances_that_change_most_Å_from_-1_to_-2": ["Zr1–Zr2 3.639 → 3.451", "Hf1–Zr1 3.545 → 3.357", "Hf1–Zr2 3.496 → 3.330", "Zr1–O13 2.117 → 2.232", "Hf1–O12 2.112 → 2.213", "Zr2–O14 2.015 → 2.097", "Zr2–O11 2.269 → 2.332", "Zr1–O10 2.134 → 2.177", "Zr3–O4 2.288 → 2.246"], "shortest_distances_between_a_vacancy's_neighbours_Å": ["Hf–Zr 3.50 → 3.33 (3.43 in the perfect crystal)", "Hf–Zr 3.55 → 3.36 (3.48 in the perfect crystal)", "Zr–Zr 3.64 → 3.45 (3.54 in the perfect crystal)", "Zr–Mg 3.67 → 3.57 (3.48 in the perfect crystal)", "Hf–Mg 3.75 → 3.65 (3.53 in the perfect crystal)", "Zr–Mg 4.11 → 4.01 (3.90 in the perfect crystal)"], "columns": "atom | place at x = 0, in Å from the defect's middle | move to x = 1, in Å | moments at x = 0 and 1, in μB | Bader charges likewise", "nearest_atoms": ["Mg1 | 0.85 0.56 0.70 | -0.03 -0.02 -0.01 | 0.03 0.00 | 1.76 1.76", "O1 | -0.23 2.05 -0.24 | 0.01 0.03 0.03 | 0.01 0.00 | -1.42 -1.42", "O2 | 1.29 1.47 2.50 | -0.01 -0.01 0.00 | 0.00 0.00 | -1.39 -1.39", "O3 | 2.49 1.51 -0.21 | -0.01 -0.01 0.00 | 0.00 0.00 | -1.40 -1.40", "O4 | -0.69 -0.56 1.67 | -0.01 0.01 0.05 | 0.02 0.00 | -1.44 -1.44", "Zr1 | -2.26 0.46 -1.99 | 0.07 -0.08 0.03 | 0.26 0.00 | 2.53 2.35", "Hf1 | -1.95 -1.95 0.59 | 0.03 0.06 -0.09 | 0.27 0.00 | 2.47 2.20", "O5 | 2.01 -0.93 1.86 | -0.01 -0.01 0.00 | 0.00 0.00 | -1.40 -1.40", "O6 | 1.73 -0.91 -0.71 | 0.04 -0.02 0.00 | 0.01 0.00 | -1.43 -1.43", "Zr2 | 0.46 -1.95 -1.95 | -0.06 0.06 0.05 | 0.19 0.00 | 2.61 2.46", "O7 | -0.63 -0.53 -3.10 | 0.00 0.00 -0.07 | 0.03 0.00 | -1.42 -1.41", "O8 | -0.19 -2.88 -0.15 | 0.01 -0.03 0.03 | 0.03 0.00 | -1.41 -1.40", "O9 | -3.45 -0.94 -0.70 | -0.05 0.01 0.00 | 0.03 0.00 | -1.42 -1.40", "O10 | -2.79 1.41 -0.16 | 0.01 -0.01 0.03 | 0.01 0.00 | -1.39 -1.39", "O11 | 1.99 -0.92 -3.27 | 0.01 0.02 -0.01 | 0.00 0.00 | -1.40 -1.40", "Zr3 | -2.22 0.43 3.05 | 0.00 -0.01 0.00 | 0.00 0.00 | 2.73 2.73", "O12 | -1.38 -2.92 2.38 | 0.02 0.00 0.00 | 0.01 0.00 | -1.37 -1.37", "O13 | -4.01 1.43 -2.69 | -0.02 -0.01 0.01 | 0.01 0.00 | -1.36 -1.36", "O14 | 1.27 -3.63 -2.73 | -0.02 -0.01 0.03 | 0.01 0.00 | -1.36 -1.38"]}, "curves_in_HSE06": {"columns": "x | Q in u½Å | the cell's energy in eV above its own minimum, of Mg_Hf–v_O(-1) | of Mg_Hf–v_O(-2). Brackets mark a point that the curve leaves out, as one charge's electrons are changing their state there or before it, and a dash one that wasn't obtained.", "points": ["-2.06 | -5.00 | 2.429 | –", "-1.48 | -3.59 | 1.384 | (2.953)", "-0.96 | -2.33 | 0.597 | (2.071)", "-0.46 | -1.12 | 0.139 | 1.237", "0.00 | 0.00 | 0.000 | 0.603", "0.25 | 0.61 | 0.040 | 0.346", "0.50 | 1.21 | 0.162 | 0.156", "0.75 | 1.82 | 0.365 | 0.040", "1.00 | 2.42 | 0.650 | 0.000", "1.47 | 3.56 | 1.415 | 0.146", "1.95 | 4.73 | 2.498 | 0.608", "2.44 | 5.90 | 3.894 | 1.408", "2.93 | 7.10 | 5.665 | 2.609"]}, "host_crystal": {"primitive_cell_Å": ["0.0000 5.0511 0.0000", "-0.0077 0.0000 5.0781", "5.2654 0.0000 -0.0080"], "supercell_matrix": [[-2, 1, -1], [1, -2, -1], [-1, -2, 1]], "nearest_image_Å": 12.5, "means_over_directions_in_r²SCAN": {"optical_permittivity": 4.88, "static_permittivity": 23.6, "mean_longitudinal_optical_phonon_meV": 83}, "masses_of_one_band_and_valley_in_HSE06": {"electron": {"density_of_states": 1.8, "harmonic_mean": 1.8}, "hole": {"density_of_states": 2.5, "harmonic_mean": 1.7}}}, "notes_on_the_results": {"notes_with_values_in_HSE06_unless_they_name_another_method": ["This Mg_Hf–v_O(-1) lies 0.21 eV above the lowest that was found at that charge, which lies on site 2 of O's 4 kinds (2 Hf and 1 Zr at a mean 2.11 Å in the crystal). The level between the two charges' lowest states, which needs a change of site, is at 4.55 eV from the valence band's edge."]}, "run_times": ["HSE06 relaxation and search for lower electronic states in our DFT code, 4 runs (143 atoms): 28 to 48 s each on one H100.", "HSE06 in our DFT code: both charges' relaxations, the points of both curves, and the searches for lower electronic states (143 atoms): 212 s on one H100.", "HSE06 relaxation of the perfect supercell, and band edges in the primitive cell, in our DFT code (144 atoms): 24 s on one H200.", "HSE06 electron–phonon couplings with the band edges in our DFT code (143 atoms): 142 s on one H100.", "DD-r²SCAN in our DFT code: both charges' relaxations, the points of both curves, and the searches for lower electronic states (143 atoms): 306 s on one H100.", "DD-r²SCAN relaxation of the perfect supercell, and band edges in the primitive cell, in our DFT code (144 atoms): 24 s on one H200.", "HISS in our DFT code: both charges' relaxations, the points of both curves, and the searches for lower electronic states (143 atoms): 262 s on one H100.", "HISS relaxation of the perfect supercell, and band edges in the primitive cell, in our DFT code (144 atoms): 34 s on one H200.", "r²SCAN in our DFT code: both charges' relaxations, the points of both curves, and the searches for lower electronic states (143 atoms): 1,254 s on 32 vCPUs (AMD EPYC 9755).", "r²SCAN relaxation of the perfect supercell, and band edges in the primitive cell, in our DFT code (144 atoms): 17 s on 32 vCPUs (AMD EPYC)."]}